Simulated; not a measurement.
{"material": "I4/mmm MoSi₂(001) on Im-3m Fe(100)", "family": "joints between two conductors", "design": {"substrate": "Fe", "film": "MoSi2", "fit": 1}, "method": "One abrupt interface between two stoichiometric slabs in vacuum, at 0 K, with the film strained to the substrate. Indices are on the axes of each space group's standard setting. Each crystal was relaxed beforehand in r²SCAN+rVV10 in VASP. The learned potential PET-MAD ranked its faces and endings, and with D3 chose the arrangement, and but for magnetic metals and some other magnets set the film's thinning and inner displacements and each slab's far face, which DFT holds as they are. r²SCAN+rVV10 in our DFT code (PAW, 480 eV, dipole correction) relaxed up to 6 Å on each side of the interface, and the same atoms of each slab alone, for up to three pairs of endings. The values are those of the pair with the highest work of separation less the cost of its two cuts, which is the potential's less what the bare slabs gain in DFT.", "check_against_measurements": {"summary": "The works were compared with published values for 30 pairs. The 6 pairs of solid elements, whose values rest on estimated surface energies, were 0.27 J/m² off (root mean square), but the 24 of a metal on a carbide, nitride or boride, mostly measured as liquid drops and then raised by 28% (the median by which the solid metals' calculated surface energies exceed their liquids' measured surface tensions), were 1.3 J/m² too high on average, and their differences hardly beat predicting none (1.15 against 1.26 J/m²). The work functions of 41 faces, nearly all of elements, were 0.31 eV off, and 0.11 eV too low on average. Works between other compounds, and the distance, are unchecked. About a fifth of the library was added after this comparison: most of its magnets, ordered alloys and semimetals, every crystal of over 24 atoms, and those with Pr, Nd or a noble gas.", "properties": {"work of separation": {"bar": "missed, with an error in a change of 1.18 J/m², against a bar of 0.45 and 1.44 for predicting no change", "least_change_taken_as_resolved": "1.45 J/m²"}, "contact potential": {"bar": "missed, with an error in a change of 0.41 eV, against a bar of 0.30 and 0.82 for predicting no change", "least_change_taken_as_resolved": "0.45 eV"}}}, "warnings": ["Nothing tests how far the two crystals would react in time, or whether this interface could be grown. Other faces, endings or oxygen contents can give very different values."], "substrate": {"formula": "Fe", "space_group": "Im-3m", "lattice_lengths_A": [2.855, 2.855, 2.855], "face": "(100)", "cells_in_the_ending": 1, "outer_planes_before_relaxing": "Fe, Fe at 1.4 Å, Fe at 2.9 Å", "bare_work_function_eV": 3.82}, "film": {"formula": "MoSi2", "space_group": "I4/mmm", "lattice_lengths_A": [3.198, 3.198, 7.817], "face": "(001)", "cells_in_the_ending": 1, "outer_planes_before_relaxing": "Si, Mo at 1.3 Å, Si at 2.6 Å", "on_the_relaxed_bare_face": "each element's outermost atom lies at a depth of 0.0 Å for Si and 1.2 Å for Mo", "note": "The lattice lengths are the unstrained crystal's, and the bare levels the strained film's.", "bare_work_function_eV": 4.59}, "fit": "4 cells of MoSi₂(001) on 5 of Fe(100), with [010] along [02-1], in 40.8 Å² and 81 atoms; the film is strained by −0.2% and −0.2% in the plane and +0.3% along its normal", "values": {"work_of_separation_J_per_m2": 4.17, "shortest_distance_across_A": 2.23, "contact_potential_eV": 0.77}, "standard_errors": {}, "definitions": {"work_of_separation_J_per_m2": "The energy to part the interface into two relaxed slabs, with the film still strained.", "shortest_distance_across_A": "The shortest distance between an atom of the substrate and one of the film.", "contact_potential_eV": "The film's work function less the substrate's, on the bare faces that join."}, "search": ["the learned potential PET-MAD, with D3's dispersion, relaxed 32 placings, and has a work of separation of 5.70 J/m² for this one", "MoSi₂ ends, before relaxing and in one cell of its face, in Si, Mo at 1.3 Å, Si at 2.6 Å", "the potential has no spin, and was given Cr in place of Fe", "in the search, ferromagnetic Fe kept its bulk's structure throughout"], "other_endings": [], "bonding": "shortest distance across 2.23 Å (Si–Fe, the film's atom first); contacts within 1.17 times their covalent radii and 0.7 Å of both atoms' shortest: Si–Fe 49.1 per nm² at 2.23–2.67 Å, Mo–Fe 2.5 per nm² at 2.99 Å", "structure": {"cell_A": [[2.855, 5.71, 0.0], [-5.71, 2.855, 0.0], [0.0, 0.0, 38.4]], "symbols": "Fe Fe Fe Fe Fe Fe Fe Fe Fe Fe Fe Fe Fe Fe Fe Fe Fe Fe Fe Fe Fe Fe Fe Fe Fe Fe Fe Fe Fe Fe Fe Fe Fe Fe Fe Fe Fe Fe Fe Fe Fe Fe Fe Fe Fe Si Mo Si Si Mo Si Si Mo Si Si Mo Si Si Mo Si Si Mo Si Si Mo Si Si Mo Si Si Mo Si Si Mo Si Si Mo Si Si Mo Si", "substrate_atoms": 45, "positions_from_the_learned_potential_A": [[-2.86, 2.86, 7.58], [-1.43, 4.28, 9.0], [-2.86, 2.86, 10.43], [-1.43, 4.28, 11.86], [-2.86, 2.86, 13.29], [-1.43, 4.28, 14.71], [-2.86, 2.86, 16.14], [-1.43, 4.28, 17.57], [-2.86, 2.86, 19.0], [-2.86, 5.71, 7.58], [-1.43, 7.14, 9.0], [-2.86, 5.71, 10.43], [-1.43, 7.14, 11.86], [-2.86, 5.71, 13.29], [-1.43, 7.14, 14.71], [-2.86, 5.71, 16.14], [-1.43, 7.14, 17.57], [-2.86, 5.71, 19.0], [0.0, 0.0, 7.58], [-4.28, 4.28, 9.0], [0.0, 0.0, 10.43], [-4.28, 4.28, 11.86], [0.0, 0.0, 13.29], [-4.28, 4.28, 14.71], [0.0, 0.0, 16.14], [-4.28, 4.28, 17.57], [0.0, 0.0, 19.0], [0.0, 2.86, 7.58], [1.43, 4.28, 9.0], [0.0, 2.86, 10.43], [1.43, 4.28, 11.86], [0.0, 2.86, 13.29], [1.43, 4.28, 14.71], [0.0, 2.86, 16.14], [1.43, 4.28, 17.57], [0.0, 2.86, 19.0], [0.0, 5.71, 7.58], [-1.43, 1.43, 9.0], [0.0, 5.71, 10.43], [-1.43, 1.43, 11.86], [0.0, 5.71, 13.29], [-1.43, 1.43, 14.71], [0.0, 5.71, 16.14], [-1.43, 1.43, 17.57], [0.0, 5.71, 19.0], [-0.72, 5.0, 30.82], [-2.86, 4.28, 29.58], [-0.72, 5.0, 28.33], [1.42, 5.71, 27.02], [-0.72, 5.0, 25.75], [-2.86, 4.29, 24.46], [-0.72, 5.06, 23.07], [-2.86, 4.29, 21.98], [-1.22, 4.37, 20.31], [-2.14, 2.14, 30.82], [-1.43, 7.14, 29.58], [-2.15, 2.14, 28.33], [-0.0, 2.86, 27.02], [-2.15, 2.14, 25.75], [-1.43, 7.14, 24.41], [-2.2, 2.14, 23.07], [-1.43, 7.14, 21.66], [-1.51, 1.64, 20.31], [-3.57, 6.42, 30.82], [-0.01, 2.85, 29.58], [-3.57, 6.42, 28.33], [-1.43, 7.14, 27.02], [-3.57, 6.43, 25.75], [-0.01, 2.86, 24.45], [-3.52, 6.43, 23.08], [-0.0, 2.86, 21.97], [1.51, 4.07, 20.31], [-5.0, 3.57, 30.82], [1.42, 5.71, 29.58], [-5.0, 3.57, 28.33], [-2.86, 4.29, 27.02], [-5.0, 3.57, 25.75], [1.42, 5.71, 24.46], [-5.0, 3.52, 23.08], [1.42, 5.71, 21.98], [-4.5, 4.2, 20.31]], "relaxed_positions_A": [[-2.86, 2.86, 7.58], [-1.43, 4.28, 9.0], [-2.86, 2.86, 10.43], [-1.43, 4.28, 11.86], [-2.86, 2.86, 13.29], [-1.43, 4.29, 14.72], [-2.86, 2.86, 16.16], [-1.4, 4.3, 17.59], [-2.99, 2.96, 19.05], [-2.86, 5.71, 7.58], [-1.43, 7.14, 9.0], [-2.86, 5.71, 10.43], [-1.43, 7.14, 11.86], [-2.86, 5.71, 13.29], [-1.43, 7.14, 14.71], [-2.85, 5.7, 16.16], [-1.43, 7.14, 17.61], [-2.73, 5.61, 19.05], [0.0, 0.0, 7.58], [-4.28, 4.28, 9.0], [0.0, 0.0, 10.43], [-4.28, 4.28, 11.86], [0.0, 0.0, 13.29], [-4.28, 4.28, 14.72], [-0.01, -0.01, 16.16], [-4.31, 4.26, 17.59], [-0.11, -0.13, 19.05], [0.0, 2.86, 7.58], [1.43, 4.28, 9.0], [0.0, 2.86, 10.43], [1.43, 4.28, 11.86], [0.0, 2.86, 13.29], [1.43, 4.28, 14.72], [-0.0, 2.86, 16.12], [1.45, 4.25, 17.59], [-0.0, 2.86, 18.91], [0.0, 5.71, 7.58], [-1.43, 1.43, 9.0], [0.0, 5.71, 10.43], [-1.43, 1.43, 11.86], [0.0, 5.71, 13.29], [-1.43, 1.43, 14.72], [0.01, 5.72, 16.16], [-1.45, 1.46, 17.59], [0.1, 5.84, 19.05], [-0.72, 5.0, 30.79], [-2.86, 4.28, 29.55], [-0.72, 5.0, 28.29], [1.42, 5.71, 26.99], [-0.72, 5.0, 25.72], [-2.86, 4.29, 24.41], [-0.7, 5.05, 23.02], [-2.86, 4.29, 21.88], [-1.11, 4.4, 20.25], [-2.14, 2.14, 30.79], [-1.43, 7.14, 29.55], [-2.15, 2.14, 28.29], [-0.01, 2.86, 26.99], [-2.15, 2.14, 25.72], [-1.43, 7.14, 24.37], [-2.2, 2.16, 23.02], [-1.43, 7.14, 21.57], [-1.55, 1.75, 20.25], [-3.57, 6.43, 30.79], [-0.01, 2.86, 29.55], [-3.57, 6.43, 28.29], [-1.43, 7.14, 26.99], [-3.57, 6.43, 25.72], [-0.01, 2.86, 24.41], [-3.52, 6.41, 23.02], [-0.0, 2.86, 21.9], [1.55, 3.96, 20.25], [-5.0, 3.57, 30.79], [1.42, 5.71, 29.55], [-5.0, 3.57, 28.29], [-2.86, 4.29, 26.99], [-5.0, 3.57, 25.72], [1.42, 5.71, 24.41], [-5.01, 3.52, 23.02], [1.42, 5.71, 21.88], [-4.6, 4.16, 20.25]], "largest_force_eV_per_A": 0.075}, "run_times": ["structure search with the learned potential PET-MAD and D3 (81 atoms): 99 s on 16 vCPUs (AMD EPYC).", "r²SCAN+rVV10 relaxation of a slab in our DFT code, 3 runs (36 to 81 atoms): 77 to 986 s each on 16 vCPUs (AMD EPYC).", "r²SCAN+rVV10 single point of a slab in our DFT code, 3 runs (36 to 81 atoms): 30 to 708 s each on 16 vCPUs (AMD EPYC)."]}